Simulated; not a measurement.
{"series": "Core levels after adsorption of F on bare silicides and aluminides", "what_changes": "the compound", "about": "These values are gathered from the members' own records, and the series may have further members that aren't given here. A pair of members is compared in the methods that have both. The methods disagree on it if two put it in opposite orders, each by more than any stated margin, and it's otherwise too close to tell if one is within that margin. Signs are counted likewise. A percentage is null where the mean size is within the margin. Agreement between methods doesn't show that they're right.", "quantities": [{"quantity": "F 1s binding energy from the Fermi level, in eV", "methods_and_checks": ["Plane-wave PAW DFT in VASP 6.6.1, as the difference of total energies with and without a core hole, corrected on a surface for the hole's periodic images. Each functional takes the same structure, which r²SCAN+rVV10 in our DFT code relaxed, mostly from a learned potential's proposal. Each element's binding energies are tied to one measured line, so the functionals' agreement on their size shows little, and it's their changes between members that test them. The runs have a frozen core, and on our test molecules r²SCAN's 2p shifts of Al, Si, P and S were on average 6 to 7% larger than all-electron PySCF's, by up to 0.6 eV, and some metals' were off by as large a share or more. A small shift whose initial- and final-state parts nearly cancel can be off by a larger one. A member with unlike atoms of an element gives the sort that its note names. Unless the quantity names an element, that atom can be of another element from one member to the next, as the one that binds comes first. Outside metals each face has its own zero, its vacuum level, so a change of binding energy between faces includes that of their potentials, and spectra wouldn't show it as it stands. Members can differ in their site and coverage, and their own records have the known errors."], "members": [{"member": "bare C54-TiSi₂(001)", "note": "1s of F, bonded to Ti of the surface; its sort is unchecked against measurements", "r²SCAN": 683.79, "RPBE": 683.75, "PBEsol": 683.84}, {"member": "bare CoSi₂(111), ending in a Si–Co–Si trilayer", "note": "1s of F, bonded to Si of the surface; its sort is unchecked against measurements", "r²SCAN": 684.57, "RPBE": 684.58, "PBEsol": 684.64}, {"member": "bare NiSi(010), in the setting Pnma, whose b is the shortest axis", "note": "1s of F, bonded to Si of the surface; its sort is unchecked against measurements", "r²SCAN": 685.08, "RPBE": 685.03, "PBEsol": 685.1}, {"member": "bare NiAl(110)", "note": "1s of F, bonded to Al of the surface; its sort is unchecked against measurements", "r²SCAN": 683.21, "RPBE": 683.25, "PBEsol": 683.32}, {"member": "bare RuAl(110)", "note": "1s of F, bonded to Al and Ru of the surface; its sort is unchecked against measurements", "r²SCAN": 684.24, "RPBE": 684.19, "PBEsol": 684.3}], "agreement": {"margin": 0.1, "all methods": {"on_each_member's_sign": {"agree": 5, "disagree": 0}, "on_each_pair's_order": {"agree": 10, "disagree": 0}}, "RPBE against r²SCAN": {"on_each_member's_sign": {"agree": 5, "disagree": 0}, "on_each_pair's_order": {"agree": 10, "disagree": 0}, "mean_difference": -0.018, "mean_absolute_difference_as_percent_of_the_mean_size": 0.0, "mean_absolute_difference_in_changes_between_members_as_percent_of_their_mean_size": 5.3}, "PBEsol against r²SCAN": {"on_each_member's_sign": {"agree": 5, "disagree": 0}, "on_each_pair's_order": {"agree": 10, "disagree": 0}, "mean_difference": 0.062, "mean_absolute_difference_as_percent_of_the_mean_size": 0.0, "mean_absolute_difference_in_changes_between_members_as_percent_of_their_mean_size": 4.4}}}, {"quantity": "shift from the substrate's own line, of a surface atom that the species has changed, in eV", "methods_and_checks": ["Plane-wave PAW DFT in VASP 6.6.1, as the difference of total energies with and without a core hole, corrected on a surface for the hole's periodic images. Each functional takes the same structure, which r²SCAN+rVV10 in our DFT code relaxed, mostly from a learned potential's proposal. Each element's binding energies are tied to one measured line, so the functionals' agreement on their size shows little, and it's their changes between members that test them. The runs have a frozen core, and on our test molecules r²SCAN's 2p shifts of Al, Si, P and S were on average 6 to 7% larger than all-electron PySCF's, by up to 0.6 eV, and some metals' were off by as large a share or more. A small shift whose initial- and final-state parts nearly cancel can be off by a larger one. A member with unlike atoms of an element gives the sort that its note names. Unless the quantity names an element, that atom can be of another element from one member to the next, as the one that binds comes first. Outside metals each face has its own zero, its vacuum level, so a change of binding energy between faces includes that of their potentials, and spectra wouldn't show it as it stands. Members can differ in their site and coverage, and their own records have the known errors."], "members": [{"member": "bare C54-TiSi₂(001)", "note": "2p3/2 of surface Ti bonded to 8 Si, and to F of the species; its sort is unchecked against measurements", "r²SCAN": 1.15, "RPBE": 1.08, "PBEsol": 1.08}, {"member": "bare CoSi₂(111), ending in a Si–Co–Si trilayer", "note": "2p3/2 of surface Si bonded to 3 Co and 3 Si, and to F of the species; its sort is unchecked against measurements", "r²SCAN": 0.35, "RPBE": 0.31, "PBEsol": 0.3}, {"member": "bare NiSi(010), in the setting Pnma, whose b is the shortest axis", "note": "2p3/2 of surface Si bonded to 4 Ni and Si, and to F of the species; its sort is unchecked against measurements", "r²SCAN": 0.5, "RPBE": 0.43, "PBEsol": 0.43}, {"member": "bare NiAl(110)", "note": "2p3/2 of surface Al bonded to 6 Ni and 2 Al, and to F of the species; its sort is unchecked against measurements", "r²SCAN": 0.17, "RPBE": 0.17, "PBEsol": 0.16}, {"member": "bare RuAl(110)", "note": "3d5/2 of surface Ru bonded to 6 Al and 4 Ru, and to F of the species; its sort is unchecked against measurements", "r²SCAN": -0.15, "RPBE": -0.15, "PBEsol": -0.12}], "agreement": {"margin": 0.1, "all methods": {"on_each_member's_sign": {"agree": 5, "disagree": 0}, "on_each_pair's_order": {"agree": 10, "disagree": 0}}, "RPBE against r²SCAN": {"on_each_member's_sign": {"agree": 5, "disagree": 0}, "on_each_pair's_order": {"agree": 10, "disagree": 0}, "mean_difference": -0.036, "mean_absolute_difference_as_percent_of_the_mean_size": 7.8, "mean_absolute_difference_in_changes_between_members_as_percent_of_their_mean_size": 7.2}, "PBEsol against r²SCAN": {"on_each_member's_sign": {"agree": 5, "disagree": 0}, "on_each_pair's_order": {"agree": 10, "disagree": 0}, "mean_difference": -0.034, "mean_absolute_difference_as_percent_of_the_mean_size": 9.9, "mean_absolute_difference_in_changes_between_members_as_percent_of_their_mean_size": 8.9}}}]}